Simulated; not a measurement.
{"property": "adsorption energy", "adsorbate": "SF6", "adsorbate_name": "sulfur hexafluoride", "adsorbate_formula": "F6S", "surface": "bare Ru(0001)", "series": ["Adsorption of fluorinating gases on bare Ru(0001), changing the gas", "Adsorption of compounds of S on bare Ru(0001), changing the ligands", "Adsorption of the compounds MF6 on bare Ru(0001), changing the central atom M", "Adsorption of SF6 on the close-packed faces of bare metals, changing the metal", "Adsorption of SF6 on the metals, nitrides and oxides that meet in selective deposition, changing the surface", "Adsorption of SF6 on Ru(0001), changing how the surface is ended"], "definition": "The energy of the slab with one adsorbate, less those of the relaxed clean slab and the free adsorbate, so that a negative one means binding. It has no zero-point, thermal or spin–orbit term.", "method": "Plane-wave PAW DFT, with a dipole correction and Gaussian smearing of 0.2 eV, extrapolated to none. r²SCAN+rVV10 relaxed the slabs at a cutoff of 570 eV with a shifted 2×2 mesh, and their energies are single points with a shifted 3×3 mesh. rev-vdW-DF2 and vdW-DF2 each relaxed the lowest structure and its references again, with no search of its own (so a looser form may be lower in it) and with the slab scaled to its own lattice, at 510 eV (570 for vdW-DF2). The free adsorbate is in a box, at Γ with 0.01 eV of smearing. The DFT code's cutoffs are the middle of a smooth edge, and its single points have its search for lower electronic states. The slab's runs have no spin.", "slab": "The slab was cut from the bulk crystal, with 4 atomic layers. The lowest 2 are held at the bulk's places. Its cell has 64 Ru, and one adsorbate on one side, which is 0.99 per nm².", "search": "The learned potential PET-MAD with D3 and another learned potential proposed poses from 240 starts and 48 further moves. DFT took a few steps in 13 trials, and went on to relax 5. The search was for the whole molecule, and didn't look for its reactions, whose products may lie much lower. Starts were put in contact, so a barrier may lie between the gas and a structure here.", "known_errors": "Against 16 measured energies of NH₃ and small organic molecules on Cu, Ag, Au and Pt, r²SCAN+rVV10 failed our check. It missed them by 0.22 eV on average (31% of their mean), always binding too strongly, and changes between like cases by 0.22 eV (42%). The other methods' errors in the energies were 11% in rev-vdW-DF2, 34% in vdW-DF2 and 55% in RPBE (4 cases). None of those adsorbates had F. Against the RPA on its own structures, on Cu, Ru, Mo and TiN, r²SCAN+rVV10 bound molecules more strongly by 0.42 eV on average (44%, in 38 cases), and atoms and radicals by 0.45 eV (12%, in 17). rev-vdW-DF2 did so by 21% and 13%. In 70 random cases, two searches that were at least as thorough as this one differed by over 0.05 eV in five (by up to 1.2 eV, or about 50%), and in a sixth only one of them found a minimum with the molecule whole. So a lower structure is missed in a few per cent or more. In 25 cases, 1.3 to 2 times the area moved the energy by 0.02 eV on average (1%), and 0.19 at most. On ten metallic faces two more held layers moved CO's and O's energies by 0.06 eV on average (2%), and by 0.13 at most.", "adsorption_energy_eV": {"r²SCAN+rVV10": -0.31, "rev-vdW-DF2": -0.2, "vdW-DF2": null}, "why_null": {"vdW-DF2": "It didn't keep this form in that functional. It is split into F3S (with no bond to the surface) and 3 × F (bonded to the surface's Ru). Within the adsorbate 3 S–F bonds opened."}, "agreement": "The 2 functionals agree on the sign. They span 0.11 eV, or 35% of r²SCAN+rVV10's value.", "lower_product_from_another_start": {"about": "So in r²SCAN+rVV10 the whole adsorbate is at best metastable. The barrier to this wasn't calculated and may be high, and other products may lie lower.", "binding": "It is split into F3S (bonded to the surface's Ru) and 3 × F (bonded to the surface's Ru). Within the adsorbate 3 S–F bonds opened.", "energy_from_the_same_zero_eV": {"r²SCAN+rVV10": -4.27, "rev-vdW-DF2": -4.01, "vdW-DF2": -4.53}}, "in_r²SCAN+rVV10": {"geometry": {"about": "A bond here is a distance within 0.4 Å of the sum of two covalent radii, or 0.3 Å with H.", "binding": "No atom of it is within bonding distance of the surface, and it has no ordinary hydrogen bond.", "pair_that_comes_nearest_to_a_bond_ang": {"adsorbate F to surface Ru": 3.13}, "height_of_its_lowest_F_over_the_outermost_Ru_ang": 3.12, "its_most_changed_bonds_free_and_adsorbed_ang": {"S–F": [[1.574, 1.582], [1.574, 1.582], [1.574, 1.582], [1.574, 1.571]]}, "largest_move_in_the_slab_but_for_H_ang": {"Ru": 0.01}, "shortest_distance_to_its_periodic_images_ang": 8.56}, "parts_of_the_energy_eV": {"straining_the_slab": 0.0, "straining_the_adsorbate": 0.0, "joining_the_two_in_those_shapes": -0.31}, "rVV10's_term_within_the_whole_eV": -0.26, "bader_charges_e": {"net_on_the_adsorbate's_atoms": -0.07}, "dipole_of_the_free_adsorbate_debye": 0.0, "work_function_clean_and_covered_eV": [5.15, 4.93], "d_band_centre_of_the_clean_site_from_the_fermi_level_eV": {"Ru": -1.59}, "structure": {"about": "In Å, from the slab's nearest atom, with z along the outward normal.", "cell_ang": [[10.788, 0.0, 0.0], [-5.394, 9.343, 0.0], [0.0, 0.0, 27.0]], "adsorbate": ["S -0.03 -1.54 4.04", "F -1.14 -2.20 3.12", "F -0.03 -2.82 4.95", "F -1.16 -0.90 4.93", "F 1.09 -2.19 3.13", "F -0.03 -0.26 3.12", "F 1.07 -0.89 4.95"], "nearest_atoms_of_the_slab": ["Ru 0.00 0.00 0.00", "Ru -1.35 -2.35 0.00", "Ru 1.35 -2.34 0.00", "Ru -2.70 0.00 0.00", "Ru 2.70 0.00 0.00", "Ru 0.00 -4.68 0.00", "Ru -1.35 2.33 0.00", "Ru -4.05 -2.34 0.00", "Ru -2.70 -4.68 0.00", "Ru 1.35 2.33 0.00"]}}, "as_the_other_functionals_relaxed_it": {"rev-vdW-DF2": {"lattice_longer_by_percent": 0.5, "distance_from_its_F_to_Ru_ang": 3.29}}, "orbital_levels_from_the_vacuum_eV": {"about": "An empty level within 1.2 eV of the vacuum is left out.", "r²SCAN+rVV10": {"free_adsorbate": {"highest_filled": -10.69, "lowest_empty": -2.46}}}, "runs_below": "They are those on the slab with its adsorbate, and any that ran out of memory. The references' had like inputs, and are left out with their warnings. The first steps were stopped after six on purpose, which the DFT code can call a failure.", "run_times": ["relaxations with a learned potential, and not DFT (71 atoms): 10 s on one shared H100.", "search for poses with the learned potential PET-MAD-S 1.6.0 and D3 (71 atoms): 1,067 s on 16 vCPUs (AMD EPYC).", "r²SCAN+rVV10 first steps from several poses in the DFT code, 4 runs (71 atoms): 410 to 1,089 s each on 8 vCPUs (AMD EPYC, Intel Xeon).", "r²SCAN+rVV10 relaxation, 3 runs (71 atoms): 229 to 883 s each on 8 vCPUs (AMD EPYC, Intel Xeon).", "r²SCAN+rVV10 single point, 2 runs (71 atoms): 371 to 457 s each on 8 vCPUs (AMD EPYC).", "rev-vdW-DF2 relaxation, 2 runs (71 atoms): 133 to 171 s each on 8 vCPUs (AMD EPYC, Intel Xeon).", "rev-vdW-DF2 single point, 2 runs (71 atoms): 130 to 138 s each on 8 vCPUs (AMD EPYC).", "vdW-DF2 relaxation, 2 runs (71 atoms): 159 to 692 s each on 8 vCPUs (AMD EPYC, Intel Xeon).", "vdW-DF2 single point, 2 runs (71 atoms): 107 to 128 s each on 8 vCPUs (AMD EPYC, Intel Xeon)."]}